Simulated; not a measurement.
{"formula": "YAgSnS3", "space_group": "Pnma", "property": "electric field gradients and quadrupole couplings", "method": {"name": "r²SCAN", "program": "dft", "known_error": "In our tests on 74 crystals, 83 quadrupole couplings of various elements lay typically 10% from the measured ones, and within 25% four times in five, though small ones can be far off."}, "notes": ["The gradients are for atoms at rest. Vzz is the tensor's principal value of largest size. A coupling is the size of eQVzz/h, for the isotope's tabulated quadrupole moment Q (Stone, IAEA, INDC(NDS)-0833, 2021). A site's number counts its element's sites in the structure's order.", "Spin–orbit coupling is left out, which can move the gradients at and beside Sn. In our tests it moved some heavy elements' by next to nothing, and Bi's in Bi₂Se₃ by over half.", "The remaining notes are on the crystal's structure and ground state.", "r²SCAN puts Cu's and Ag's filled d levels too high, so such a compound's gap is typically 0.6 to 1.1 eV too narrow, and can close."], "caution": "Some of these results are doubtful; see the notes after them.", "values": {"sites": {"Ag": {"Vzz_1e21_V_per_m2": -7.6, "asymmetry": 0.85}, "Y": {"Vzz_1e21_V_per_m2": -5.75, "asymmetry": 0.97}, "Sn": {"Vzz_1e21_V_per_m2": -11.1, "asymmetry": 0.2}, "S1": {"Vzz_1e21_V_per_m2": 2.3, "asymmetry": 0.83, "Vzz_axis": "at 74° to its shortest bond (to Ag)", "isotope": "33S", "quadrupole_coupling_size_MHz": 3.86, "highest_NQR_line_MHz": 2.14}, "S2": {"Vzz_1e21_V_per_m2": -3.96, "asymmetry": 0.65, "Vzz_axis": "towards a neighbouring Y", "isotope": "33S", "quadrupole_coupling_size_MHz": 6.65, "highest_NQR_line_MHz": 3.56}, "S3": {"Vzz_1e21_V_per_m2": 4.68, "asymmetry": 0.0, "Vzz_axis": "towards a neighbouring Ag", "isotope": "33S", "quadrupole_coupling_size_MHz": 7.85, "highest_NQR_line_MHz": 3.92}}}, "structure": {"cell": {"a": 8.506, "b": 3.996, "c": 16.629}, "sites": [["Ag", "4c", 0.0953, 0.25, 0.1092], ["Y", "4c", 0.1823, 0.25, 0.4403], ["Sn", "4c", 0.1693, 0.25, 0.7411], ["S", "4c", 0.0986, 0.25, 0.8945], ["S", "4c", 0.1302, 0.25, 0.2772], ["S", "4c", 0.3621, 0.25, 0.0498]], "relaxed_in": "r²SCAN", "starting_structure": "a calculated one from the Open Quantum Materials Database"}, "ground_state": {"method": "r²SCAN", "program": "dft", "energy_above_hull_meV_per_atom": 59, "magnetic_order": "none"}, "notes_on_the_results": {"notes": ["By Löwdin's projections, S1's p orbital along the axis of Vzz holds 1.55 electrons, and the two across it 1.65 each on average; S2's p orbital along the axis of Vzz holds 1.68 electrons, and the two across it 1.52 each on average; S3's p orbital along the axis of Vzz holds 1.58 electrons, and the two across it 1.63 each on average. These counts move charge from anions to cations, so they compare only between sites with like neighbours, and to about 0.03 electron. In our tests an imbalance of under 0.2 electron followed the gradient poorly.", "Where the asymmetry is near 1, Vzz's sign and axis say little."]}, "run_times": {"this_property": ["r²SCAN single point with electric field gradients (24 atoms, 80 k-points): 34 s on 16 vCPUs (Intel Xeon).", "r²SCAN single point (24 atoms, 80 k-points): 20 s on 16 vCPUs (Intel Xeon).", "Together these used 14 vCPU-minutes."]}}